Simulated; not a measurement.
{"material": "amorphous SiO₂/largely crystalline HfO₂ with an oxide layer of 75% Ge and 25% Nb", "family": "dipole layers between amorphous silica and largely crystalline hafnia", "design": {"dopant": "Nb", "codopant": "Ge", "share": 75}, "added_cations_1e14_per_cm2": {"Ge": 5.44, "Nb": 1.81}, "method": "Learned potentials made this structure. NEP89 quenched the two films, and PET-MAD relaxed them, and then, with every mass set to 25 u, melted the middle of the stack at 5000 K, held it at 3200 K for 4.5 ps, cooled it to 1400 K in 9 ps and then to 100 K, and relaxed it. r²SCAN at 500 eV (PAW, Γ point, dipole correction) then relaxed it for up to 12 steps, towards 0.12 eV/Å. Atoms tagged 0 stayed where the potentials put them, and those tagged 2 moved as one body. The undoped stacks' and crystalline oxides' values were calculated beforehand in the DFT code, with the same PAW files. A threshold shift is the vacuum step of a blank, which is the same stack with a layer of HfO₂, less this stack's.", "check_against_measurements": "This method missed its check: for six elements, differences between mean shifts were 0.32 V off, where 0.25 was allowed and predicting no change gives 0.44. That supports a large change's direction, and not its size. The other quantities are unchecked. No measured shift was compared for Ge. No measured shift was compared for Nb.", "limits": "There is no silicon channel, gate metal or fixed charge, and the layer was put at the interface by hand. The potentials have no explicit long-range electrostatics. PET-MAD's energies favour large dipoles more than r²SCAN's do, so it probably exaggerates differences between layers. The slab's free faces can set its gap. The melt's height is fixed by an assumed volume for each oxide, which the added thickness mostly repeats.", "note": "This is one small glass. Its step scatters from glass to glass by 0.6 to 1.2 V, depending on the layer, so only the mean of many is a prediction. A state's shares are as the DFT code divides it among the atoms, and another division would give other shares.", "zero_of_the_shifts": "The blank only adds HfO₂ to HfO₂, which should shift nothing, yet its vacuum step lies 0.26 ± 0.05 V from that of the stack with no layer, for an unknown cause. So the zero of these shifts is unsure by about that much, and those from the blank were mostly more negative than the measured ones. This layer's mean shift is negative from the blank and positive from the stack with no layer, so the calculation doesn't show which way it moves a threshold.", "threshold_shift_of_all_cells_V": {"mean": -0.084, "standard_error": 0.078, "cells": 128, "mean_from_the_stack_with_no_layer": 0.18}, "r2SCAN": {"vacuum_step_hafnia_less_silica_eV": -1.882, "slab_gap_eV": 3.851, "highest_filled_state_shares": {"Si": 0.01, "O": 0.97, "Hf": 0.01, "Ge": 0.01, "Nb": 0.01}, "lowest_empty_state_shares": {"Si": 0.01, "O": 0.32, "Hf": 0.03, "Ge": 0.02, "Nb": 0.62}, "threshold_shift_V": 0.041, "largest_force_left_eV_per_angstrom": 0.101, "dopants": {"Ge": {"effective_coordination_number": 4.34, "oxygen_bond_angstrom": 1.788, "share_of_its_oxygens_on_Si": 0.21, "share_of_its_oxygens_on_Hf": 0.37}, "Nb": {"effective_coordination_number": 4.62, "oxygen_bond_angstrom": 1.934, "share_of_its_oxygens_on_Si": 0.22, "share_of_its_oxygens_on_Hf": 0.33}}, "Si_O_Si_bridges": 45, "oxygens_on_one_Si": 6, "O_O_bonds": 0}, "structure_from_the_learned_potentials": {"cell_angstrom": [10.5, 10.5, 30.0], "elements": "Si O O O O Si Si O O O Si O Si O O Si Si O Si Si O O O O O O O Si O O Si O O O O O O O Si O Si Si O O Si O Si O O O O Si O O O O Si O O O Si O O Si O O Si O O Si Si Si O O O O Hf O O Hf Hf O O O O O Hf O O O O O Hf O O O Hf O O O O O O Hf O O Hf Hf Hf O O O O O Hf O O Hf Hf Hf O O Hf O O Hf O O O O Hf Hf O O Hf O Hf O Hf Hf O Hf Hf O O O Ge O O O O O Ge Ge Ge O O O Ge O O O O Nb Nb Ge O O O", "tags": "1111101001001000110101010100110100111100100110101001001000011110010110111121112112111211121211222122111121221212211111122222212121221122221222221111111111111111111111111", "positions_angstrom": [[9.009, 0.627, 14.895], [7.588, 9.145, 12.201], [3.346, 6.117, 12.771], [10.24, 9.402, 12.093], [9.368, 1.706, 16.061], [1.683, 9.349, 6.218], [9.077, 7.1, 9.798], [3.358, 4.165, 8.813], [4.925, 0.256, 5.975], [8.705, 8.657, 10.036], [9.61, 0.079, 6.402], [5.833, 0.377, 8.442], [6.515, 3.7, 12.157], [0.012, 7.313, 9.094], [5.95, 8.423, 5.646], [5.747, 9.278, 8.712], [8.457, 2.23, 10.288], [1.395, 2.579, 11.571], [7.364, 8.308, 6.49], [6.071, 1.045, 13.74], [2.105, 6.207, 8.061], [10.466, 4.604, 12.487], [8.967, 1.576, 6.224], [10.228, 0.78, 13.839], [4.511, 8.769, 7.766], [5.637, 9.154, 10.296], [7.072, 8.589, 8.073], [4.584, 9.181, 6.172], [7.098, 2.859, 10.902], [2.049, 0.303, 12.451], [1.116, 0.447, 8.523], [3.546, 8.302, 14.667], [8.209, 4.13, 6.914], [3.106, 8.949, 5.494], [2.098, 5.644, 15.098], [1.406, 4.939, 10.29], [5.848, 2.565, 13.141], [7.659, 0.962, 14.06], [8.014, 2.541, 7.146], [8.266, 6.064, 8.814], [8.848, 9.654, 11.304], [0.682, 6.831, 7.689], [0.907, 7.991, 6.611], [8.707, 0.725, 10.873], [6.002, 9.055, 11.882], [1.533, 2.036, 8.508], [0.704, 10.167, 13.168], [8.243, 2.182, 8.718], [9.003, 6.351, 11.213], [2.145, 10.183, 7.529], [6.48, 2.259, 6.738], [2.083, 1.2, 11.083], [10.131, 0.107, 7.959], [10.202, 5.732, 7.033], [7.058, 2.755, 20.021], [7.892, 6.78, 6.321], [8.597, 5.654, 7.264], [3.987, 2.076, 7.548], [8.492, 9.428, 6.082], [9.706, 3.258, 10.446], [0.533, 3.867, 11.164], [3.779, 6.331, 10.246], [7.792, 4.501, 12.772], [5.31, 1.259, 7.179], [0.48, 10.253, 5.524], [3.365, 1.758, 10.192], [3.064, 2.584, 8.746], [1.262, 0.157, 10.096], [5.485, 10.364, 12.738], [2.675, 5.5, 9.381], [4.549, 6.22, 11.702], [9.087, 5.454, 12.543], [6.372, 4.264, 17.049], [3.782, 2.756, 20.716], [1.93, 9.345, 22.692], [5.432, 5.279, 19.156], [7.252, 9.499, 19.222], [8.712, 4.39, 15.56], [8.928, 9.345, 22.69], [3.923, 9.392, 19.135], [1.936, 7.026, 20.406], [3.68, 9.019, 24.505], [0.47, 9.316, 17.025], [8.914, 5.623, 18.83], [7.178, 0.275, 20.875], [1.926, 1.372, 22.49], [0.128, 4.358, 19.167], [0.181, 5.55, 20.85], [3.455, 5.475, 20.774], [5.429, 4.093, 22.69], [9.018, 3.173, 18.297], [8.93, 4.097, 22.694], [5.525, 6.849, 20.407], [3.822, 7.937, 20.649], [3.679, 1.326, 24.445], [0.178, 6.578, 24.455], [3.681, 10.458, 22.974], [4.978, 5.872, 15.079], [7.179, 6.577, 24.45], [1.93, 4.097, 22.689], [2.434, 7.566, 16.827], [5.655, 0.197, 18.849], [3.721, 0.206, 20.73], [5.35, 1.55, 20.309], [0.182, 3.767, 24.504], [7.318, 8.062, 20.636], [5.429, 7.873, 24.08], [0.178, 10.46, 22.975], [7.249, 4.426, 18.865], [7.178, 3.767, 24.506], [0.146, 0.327, 20.875], [0.178, 9.021, 24.504], [8.927, 1.373, 22.494], [4.125, 3.148, 15.623], [3.666, 4.156, 19.208], [1.469, 5.931, 18.666], [1.866, 3.345, 19.127], [8.855, 1.628, 20.379], [8.981, 6.902, 20.405], [8.928, 7.873, 24.081], [8.93, 6.624, 22.496], [3.68, 6.577, 24.452], [5.428, 2.621, 24.08], [5.427, 1.372, 22.494], [0.179, 1.327, 24.447], [1.849, 1.748, 20.405], [7.177, 9.018, 24.505], [1.695, 0.624, 18.836], [5.427, 6.62, 22.497], [1.154, 9.208, 14.383], [8.929, 2.622, 24.08], [1.928, 7.874, 24.084], [10.454, 2.837, 20.545], [7.284, 5.49, 20.815], [0.179, 5.212, 22.981], [5.43, 9.343, 22.688], [3.68, 5.211, 22.979], [7.18, 1.326, 24.451], [0.306, 9.676, 19.107], [7.18, 5.209, 22.979], [1.928, 6.624, 22.499], [1.929, 2.622, 24.076], [7.18, 10.46, 22.977], [3.679, 3.768, 24.504], [3.452, 5.061, 17.336], [0.099, 8.104, 20.527], [3.461, 6.55, 14.449], [8.944, 8.398, 18.465], [5.412, 7.548, 12.164], [2.434, 0.867, 15.718], [8.896, 0.319, 18.914], [5.446, 4.855, 11.719], [1.702, 5.904, 16.816], [9.424, 8.42, 16.681], [4.847, 4.614, 16.271], [3.744, 9.914, 17.153], [8.066, 7.288, 16.211], [8.764, 9.706, 15.626], [9.056, 6.09, 15.444], [0.566, 4.21, 17.018], [5.599, 8.195, 18.833], [4.382, 2.35, 18.23], [5.32, 0.836, 15.183], [4.008, 1.433, 16.42], [2.352, 9.174, 15.909], [9.598, 3.304, 16.59], [9.2, 6.485, 13.774], [2.052, 8.61, 19.14], [10.476, 6.75, 16.351]]}, "structure_after_r2SCAN": {"cell_angstrom": [10.5, 10.5, 30.0], "elements": "Si O O O O Si Si O O O Si O Si O O Si Si O Si Si O O O O O O O Si O O Si O O O O O O O Si O Si Si O O Si O Si O O O O Si O O O O Si O O O Si O O Si O O Si O O Si Si Si O O O O Hf O O Hf Hf O O O O O Hf O O O O O Hf O O O Hf O O O O O O Hf O O Hf Hf Hf O O O O O Hf O O Hf Hf Hf O O Hf O O Hf O O O O Hf Hf O O Hf O Hf O Hf Hf O Hf Hf O O O Ge O O O O O Ge Ge Ge O O O Ge O O O O Nb Nb Ge O O O", "tags": "1111101001001000110101010100110100111100100110101001001000011110010110111121112112111211121211222122111121221212211111122222212121221122221222221111111111111111111111111", "positions_angstrom": [[8.958, 0.785, 14.867], [7.553, 9.192, 12.196], [3.292, 6.191, 12.772], [10.197, 9.458, 12.121], [9.304, 1.895, 16.012], [1.683, 9.349, 6.218], [9.072, 7.112, 9.795], [3.358, 4.165, 8.813], [4.925, 0.256, 5.975], [8.705, 8.672, 10.048], [9.61, 0.079, 6.402], [5.833, 0.377, 8.442], [6.486, 3.746, 12.156], [0.012, 7.313, 9.094], [5.95, 8.423, 5.646], [5.747, 9.278, 8.712], [8.433, 2.265, 10.288], [1.359, 2.596, 11.55], [7.364, 8.308, 6.49], [6.011, 1.116, 13.74], [2.105, 6.207, 8.061], [10.443, 4.628, 12.496], [8.967, 1.576, 6.224], [10.176, 0.906, 13.806], [4.511, 8.769, 7.766], [5.618, 9.173, 10.3], [7.072, 8.589, 8.073], [4.584, 9.181, 6.172], [7.076, 2.902, 10.905], [2.007, 0.347, 12.463], [1.116, 0.447, 8.523], [3.427, 8.407, 14.691], [8.209, 4.13, 6.914], [3.106, 8.949, 5.494], [1.966, 5.801, 15.1], [1.396, 4.951, 10.289], [5.779, 2.624, 13.125], [7.6, 1.076, 14.04], [8.014, 2.541, 7.146], [8.266, 6.064, 8.814], [8.818, 9.688, 11.302], [0.682, 6.831, 7.689], [0.907, 7.991, 6.611], [8.683, 0.762, 10.879], [5.968, 9.098, 11.891], [1.533, 2.036, 8.508], [0.646, 10.261, 13.174], [8.243, 2.182, 8.718], [8.984, 6.361, 11.207], [2.145, 10.183, 7.529], [6.48, 2.259, 6.738], [2.059, 1.221, 11.079], [10.131, 0.107, 7.959], [10.202, 5.732, 7.033], [6.907, 2.94, 20.051], [7.892, 6.78, 6.321], [8.597, 5.654, 7.264], [3.987, 2.076, 7.548], [8.492, 9.428, 6.082], [9.672, 3.3, 10.45], [0.506, 3.896, 11.163], [3.765, 6.345, 10.25], [7.767, 4.531, 12.788], [5.31, 1.259, 7.179], [0.48, 10.253, 5.524], [3.355, 1.769, 10.2], [3.064, 2.584, 8.746], [1.262, 0.155, 10.097], [5.449, 10.406, 12.758], [2.675, 5.5, 9.381], [4.514, 6.266, 11.716], [9.065, 5.481, 12.546], [6.231, 4.423, 17.088], [3.626, 2.963, 20.753], [1.758, 9.569, 22.726], [5.272, 5.455, 19.196], [7.083, 9.681, 19.244], [8.551, 4.567, 15.598], [8.757, 9.569, 22.724], [3.746, 9.571, 19.181], [1.765, 7.202, 20.436], [3.508, 9.243, 24.539], [0.368, 9.462, 17.068], [8.748, 5.799, 18.868], [7.007, 0.465, 20.897], [1.754, 1.596, 22.524], [-0.03, 4.538, 19.186], [0.022, 5.749, 20.874], [3.297, 5.675, 20.807], [5.257, 4.317, 22.724], [8.865, 3.345, 18.296], [8.758, 4.321, 22.728], [5.349, 7.035, 20.434], [3.654, 8.134, 20.692], [3.507, 1.55, 24.479], [0.006, 6.802, 24.489], [3.509, 10.682, 23.008], [4.858, 5.997, 15.095], [7.008, 6.801, 24.484], [1.759, 4.321, 22.723], [2.329, 7.7, 16.885], [5.486, 0.371, 18.868], [3.561, 0.408, 20.767], [5.179, 1.752, 20.313], [0.01, 3.991, 24.538], [7.156, 8.257, 20.659], [5.257, 8.097, 24.114], [0.006, 10.684, 23.009], [7.089, 4.605, 18.898], [7.006, 3.991, 24.54], [-0.01, 0.526, 20.901], [0.007, 9.244, 24.538], [8.755, 1.597, 22.528], [4.057, 3.261, 15.639], [3.497, 4.339, 19.23], [1.344, 6.085, 18.689], [1.705, 3.513, 19.168], [8.688, 1.808, 20.411], [8.81, 7.087, 20.436], [8.757, 8.097, 24.115], [8.759, 6.848, 22.53], [3.509, 6.801, 24.486], [5.257, 2.845, 24.114], [5.255, 1.596, 22.528], [0.007, 1.551, 24.481], [1.689, 1.932, 20.438], [7.006, 9.242, 24.539], [1.567, 0.789, 18.882], [5.255, 6.844, 22.531], [1.049, 9.329, 14.428], [8.758, 2.846, 24.114], [1.756, 8.098, 24.118], [10.271, 3.034, 20.567], [7.114, 5.69, 20.848], [0.008, 5.436, 23.015], [5.258, 9.567, 22.722], [3.508, 5.434, 23.013], [7.008, 1.55, 24.485], [0.15, 9.856, 19.132], [7.008, 5.433, 23.013], [1.756, 6.848, 22.534], [1.758, 2.846, 24.11], [7.009, 10.684, 23.011], [3.507, 3.992, 24.538], [3.303, 5.177, 17.331], [-0.085, 8.3, 20.547], [3.349, 6.664, 14.439], [8.774, 8.575, 18.454], [5.372, 7.595, 12.184], [2.4, 0.996, 15.68], [8.74, 0.497, 18.955], [5.415, 4.905, 11.741], [1.564, 6.065, 16.821], [9.309, 8.584, 16.688], [4.716, 4.75, 16.291], [3.609, 10.058, 17.188], [7.952, 7.477, 16.149], [8.717, 9.884, 15.628], [8.942, 6.253, 15.431], [0.419, 4.392, 17.044], [5.422, 8.372, 18.876], [4.259, 2.538, 18.286], [5.265, 0.941, 15.197], [3.944, 1.558, 16.424], [2.252, 9.296, 15.939], [9.456, 3.481, 16.6], [9.162, 6.55, 13.753], [1.886, 8.775, 19.182], [10.347, 6.908, 16.368]]}, "run_times": ["melt and quench of 2 cells with the learned potential PET-MAD, 64 runs (169 atoms): 3,325 to 6,371 s each on 4 vCPUs (AMD EPYC, Intel Xeon).", "r²SCAN relaxation, 128 runs (169 atoms): 109 to 1,990 s each on 16 vCPUs (AMD EPYC, Intel Xeon).", "HSE06 single point, 4 runs (169 atoms): 419 to 728 s each on 16 vCPUs (AMD EPYC, Intel Xeon)."]}